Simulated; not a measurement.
{"formula": "Rb2SrCeTe4", "space_group": "P2/m", "property": "effective masses", "method": {"name": "r²SCAN+rVV10 without spin–orbit coupling or phonons, as the bare bands' conductivity masses, averaged over each edge's carriers at 300 K", "program": "The DFT code and BoltzTraP2 26.3.1"}, "notes": ["A carrier's mass is the harmonic mean over directions.", "The distance to the next band is the least at one k-point, among the states within 0.1 eV of the edge.", "A density-of-states mass gives the effective density of states at 300 K, and can lie under the conductivity mass where a band isn't parabolic.", "Spin–orbit coupling on its heavy atoms can change the masses markedly.", "Values are capped at 50 mₑ. A heavier mass is only rough, and the interpolation's noise can make it far too light.", "Coordinates of k are in the reciprocal axes of the conventional cell.", "The remaining notes are on the crystal's structure and ground state.", "r²SCAN leaves the 4f electron of trivalent Ce at the Fermi level, which can make an insulator a metal. A partly filled 4f shell has several states in r²SCAN, and a calculation can end in one that is up to 0.1 eV per atom above the lowest.", "Without spin–orbit coupling, a narrow gap in r²SCAN+rVV10 of a compound of Sb, Te, Hg or Tl can be too wide as well as too narrow.", "With spin–orbit coupling a gap in r²SCAN+rVV10 is usually too narrow, so it needn't be nearer the real one than the gap without."], "caution": "Some of these results are doubtful; see the notes after them.", "values": {"electron_mass_mₑ": 32, "electron_masses_by_direction_mₑ": {"along b": 11, "at 17° from [101]": "over 50", "at 12° from [10−1]": "over 50"}, "electron_density_of_states_mass_mₑ": 25, "effective_density_of_conduction_states_at_300_K_per_cm3": 3.2e+21, "conduction_bottom_at": "zone-boundary point k = (0, 0.5, 0.5)", "distance_to_the_next_conduction_band_eV": 0.01, "hole_mass_mₑ": 1.1, "hole_masses_by_direction_mₑ": {"along b": 0.67, "at 13° from the normal to the bc plane": 1.1, "at 13° from c": 3.1}, "hole_density_of_states_mass_mₑ": 1.9, "effective_density_of_valence_states_at_300_K_per_cm3": 6.7e+19, "valence_top_at": "Γ", "distance_to_the_next_valence_band_eV": 0.0}, "structure": {"cell": {"a": 8.101, "b": 4.69, "c": 8.802, "beta": 107.72}, "sites": [["Rb", "1a", 0, 0, 0], ["Rb", "1e", 0.5, 0.5, 0], ["Sr", "1f", 0, 0.5, 0.5], ["Ce", "1g", 0.5, 0, 0.5], ["Te", "2m", 0.2578, 0, 0.7086], ["Te", "2n", 0.2825, 0.5, 0.2966]], "relaxed_in": "r²SCAN+rVV10", "starting_structure": "a calculated one from the Alexandria database"}, "ground_state": {"method": "r²SCAN+rVV10", "program": "dft", "energy_above_hull_meV_per_atom": 48, "magnetic_order": "none"}, "notes_on_the_results": {"notes": ["Electrons, whose edge lies at the zone-boundary point k = (0, 0.5, 0.5): 11.0 mₑ along b, 830 at 17° from [101] and 1800 at 12° from [10−1], with a harmonic mean of 32.4. Their density-of-states mass, with all bands and valleys, is 25.3 mₑ. At the edge's own wavevector, the next band lies 0.04 eV higher. Among the states within 0.1 eV of the edge, that vertical distance falls to about 0.01 eV.", "HSE06 puts the conduction bottom at zone-boundary point k = (0.5, 0.5, 0), so the electrons' masses may differ from these.", "The conduction band may be cerium's 4f, which r²SCAN misplaces.", "The remaining notes are on the crystal's structure and ground state.", "Its Ce comes out tetravalent, with no moment, which is doubtful in a compound without N, O, F or Cl: in our tests Ce was trivalent in all 30 such compounds that had a gap and a measured structure, though most of their formulas ask for that. So the real crystal, if it exists, may have moments on Ce, and then a narrower gap or none, whatever the method's usual error."], "on_the_method": {"known_error": "We have no test on bands as narrow as its electrons', whose masses depend strongly on the functional, and whose real carriers often hop as small polarons."}}, "run_times": {"this_property": ["r²SCAN+rVV10 single point with band energies, 6 runs (8 atoms, 80 k-points): from 5 s (bands at 52 k-points) to 27 s (bands at 320 k-points) on 16 vCPUs, summing to 1.7 min.", "BoltzTraP2, band interpolation and Boltzmann transport (8 atoms, 11 bands, 776 irreducible k-points): 40 s on 4 vCPUs (AMD EPYC).", "Together these used 30 vCPU-minutes."]}}